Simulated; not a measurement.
{"series": "Responses to fields and strains: Hf0.5Zr0.5O2 with 2 Ti on cation sites, in a cell of 32 formula units, as a (001) film", "what_changes": "the strain", "about": "These values are gathered from the members' own records, and the series may have further members that aren't given here. A pair of members is compared in the methods that have both. The methods disagree on it if two put it in opposite orders, each by more than any stated margin, and it's otherwise too close to tell if one is within that margin. Signs are counted likewise. A percentage is null where the mean size is within the margin. Agreement between methods doesn't show that they're right.", "quantities": [{"quantity": "the polar phase's static permittivity normal to the film", "methods_and_checks": ["DFT, for one domain at 0 K, from structures that the learned potential PET-MAD proposed. Each functional has its own relaxations. Against measurements, the static permittivity of stress-free cells in r²SCAN+rVV10 had errors of −31 to +145% (8 values) in HfO2 and its alloys and −11 to +27% (6 values) in ZrO2 and its alloys."], "members": [{"member": "-3%", "r²SCAN+rVV10": 24.2, "r²SCAN": 24.9, "PBEsol": 24.8, "LDA": 23.4}, {"member": "-2%", "r²SCAN+rVV10": 24.5, "r²SCAN": 25.4, "PBEsol": 25.2, "LDA": 23.5}, {"member": "-1%", "r²SCAN+rVV10": 25.2, "r²SCAN": 26.6, "PBEsol": 25.9, "LDA": 23.9}, {"member": "0%", "r²SCAN+rVV10": 26.6, "r²SCAN": 28.2, "PBEsol": 27.3, "LDA": 24.7}, {"member": "1%", "r²SCAN+rVV10": 27.9, "r²SCAN": 28.8, "PBEsol": 28.8, "LDA": 26.2}, {"member": "2%", "r²SCAN+rVV10": 28.6, "r²SCAN": 30.6, "PBEsol": 29.7, "LDA": 27.6}, {"member": "3%", "r²SCAN+rVV10": 31.0, "PBEsol": 32.5, "LDA": 28.4}], "agreement": {"margin": 0.3, "all methods": {"on_each_member's_sign": {"agree": 7, "disagree": 0}, "on_each_pair's_order": {"agree": 20, "disagree": 0, "too_close_to_tell": 1}}, "PBEsol against r²SCAN+rVV10": {"on_each_member's_sign": {"agree": 7, "disagree": 0}, "on_each_pair's_order": {"agree": 20, "disagree": 0, "too_close_to_tell": 1}, "mean_difference": 0.886, "mean_absolute_difference_as_percent_of_the_mean_size": 3.3, "mean_absolute_difference_in_changes_between_members_as_percent_of_their_mean_size": 11.8}, "LDA against r²SCAN+rVV10": {"on_each_member's_sign": {"agree": 7, "disagree": 0}, "on_each_pair's_order": {"agree": 20, "disagree": 0, "too_close_to_tell": 1}, "mean_difference": -1.47, "mean_absolute_difference_as_percent_of_the_mean_size": 5.5, "mean_absolute_difference_in_changes_between_members_as_percent_of_their_mean_size": 25.2}, "r²SCAN against r²SCAN+rVV10": {"on_each_member's_sign": {"agree": 6, "disagree": 0}, "on_each_pair's_order": {"agree": 14, "disagree": 0, "too_close_to_tell": 1}, "mean_difference": 1.25, "mean_absolute_difference_as_percent_of_the_mean_size": 4.8, "mean_absolute_difference_in_changes_between_members_as_percent_of_their_mean_size": 27.1}}}, {"quantity": "the polar phase's e33, in C/m²", "methods_and_checks": ["DFT, for one domain at 0 K, from structures that the learned potential PET-MAD proposed. Each functional has its own relaxations. Signs are for an axis along the polarisation, as counted from the fluorite structure. This quantity wasn't checked against measurements in HfO2 or ZrO2."], "members": [{"member": "-3%", "r²SCAN+rVV10": -0.43, "r²SCAN": -0.26, "PBEsol": -0.35, "LDA": -0.61}, {"member": "-2%", "r²SCAN+rVV10": -0.87, "r²SCAN": -0.75, "PBEsol": -0.78, "LDA": -0.99}, {"member": "-1%", "r²SCAN+rVV10": -1.3, "r²SCAN": -1.29, "PBEsol": -1.2, "LDA": -1.34}, {"member": "0%", "r²SCAN+rVV10": -1.81, "r²SCAN": -1.86, "PBEsol": -1.69, "LDA": -1.7}, {"member": "1%", "r²SCAN+rVV10": -2.2, "r²SCAN": -1.96, "PBEsol": -2.11, "LDA": -2.16}, {"member": "2%", "r²SCAN+rVV10": -2.26, "r²SCAN": -2.31, "PBEsol": -2.15, "LDA": -2.47}, {"member": "3%", "r²SCAN+rVV10": -2.72, "PBEsol": -2.66, "LDA": -2.48}], "agreement": {"margin": 0.015, "all methods": {"on_each_member's_sign": {"agree": 7, "disagree": 0}, "on_each_pair's_order": {"agree": 20, "disagree": 0, "too_close_to_tell": 1}}, "PBEsol against r²SCAN+rVV10": {"on_each_member's_sign": {"agree": 7, "disagree": 0}, "on_each_pair's_order": {"agree": 21, "disagree": 0}, "mean_difference": 0.0929, "mean_absolute_difference_as_percent_of_the_mean_size": 5.6, "mean_absolute_difference_in_changes_between_members_as_percent_of_their_mean_size": 2.4}, "LDA against r²SCAN+rVV10": {"on_each_member's_sign": {"agree": 7, "disagree": 0}, "on_each_pair's_order": {"agree": 20, "disagree": 0, "too_close_to_tell": 1}, "mean_difference": -0.0229, "mean_absolute_difference_as_percent_of_the_mean_size": 8.1, "mean_absolute_difference_in_changes_between_members_as_percent_of_their_mean_size": 19.8}, "r²SCAN against r²SCAN+rVV10": {"on_each_member's_sign": {"agree": 6, "disagree": 0}, "on_each_pair's_order": {"agree": 15, "disagree": 0}, "mean_difference": 0.0733, "mean_absolute_difference_as_percent_of_the_mean_size": 7.2, "mean_absolute_difference_in_changes_between_members_as_percent_of_their_mean_size": 16.3}}}, {"quantity": "the polar phase's d33 with its plane clamped, in pm/V", "methods_and_checks": ["DFT, for one domain at 0 K, from structures that the learned potential PET-MAD proposed. Each functional has its own relaxations. Signs are for an axis along the polarisation, as counted from the fluorite structure. This quantity wasn't checked against measurements in HfO2 or ZrO2."], "members": [{"member": "-3%", "r²SCAN+rVV10": -0.99, "r²SCAN": -0.6, "PBEsol": -0.85, "LDA": -1.41}, {"member": "-2%", "r²SCAN+rVV10": -2.08, "r²SCAN": -1.8, "PBEsol": -1.94, "LDA": -2.36}, {"member": "-1%", "r²SCAN+rVV10": -3.24, "r²SCAN": -3.22, "PBEsol": -3.1, "LDA": -3.32}, {"member": "0%", "r²SCAN+rVV10": -4.77, "r²SCAN": -4.98, "PBEsol": -4.61, "LDA": -4.44}, {"member": "1%", "r²SCAN+rVV10": -6.14, "r²SCAN": -5.36, "PBEsol": -6.17, "LDA": -6.01}, {"member": "2%", "note": "Its own record lists a doubt. The polar phase's softest strain has a modulus of 56 GPa in r²SCAN+rVV10, 38 GPa in r²SCAN, 53 GPa in PBEsol and 63 GPa in LDA, so the constants d that involve it are uncertain.", "r²SCAN+rVV10": -6.42, "r²SCAN": -6.71, "PBEsol": -6.4, "LDA": -7.3}, {"member": "3%", "note": "Its own record lists a doubt. The polar phase's softest strain has a modulus of 19 GPa in r²SCAN+rVV10, 12 GPa in PBEsol and 50 GPa in LDA, so the constants d that involve it are uncertain.", "r²SCAN+rVV10": -9.48, "PBEsol": -11.24, "LDA": -7.48}], "agreement": {"margin": 0.05, "all methods": {"on_each_member's_sign": {"agree": 7, "disagree": 0}, "on_each_pair's_order": {"agree": 21, "disagree": 0}}, "PBEsol against r²SCAN+rVV10": {"on_each_member's_sign": {"agree": 7, "disagree": 0}, "on_each_pair's_order": {"agree": 21, "disagree": 0}, "mean_difference": -0.17, "mean_absolute_difference_as_percent_of_the_mean_size": 7.2, "mean_absolute_difference_in_changes_between_members_as_percent_of_their_mean_size": 16.8}, "LDA against r²SCAN+rVV10": {"on_each_member's_sign": {"agree": 7, "disagree": 0}, "on_each_pair's_order": {"agree": 21, "disagree": 0}, "mean_difference": 0.114, "mean_absolute_difference_as_percent_of_the_mean_size": 12.4, "mean_absolute_difference_in_changes_between_members_as_percent_of_their_mean_size": 28.5}, "r²SCAN against r²SCAN+rVV10": {"on_each_member's_sign": {"agree": 6, "disagree": 0}, "on_each_pair's_order": {"agree": 15, "disagree": 0}, "mean_difference": 0.162, "mean_absolute_difference_as_percent_of_the_mean_size": 8.3, "mean_absolute_difference_in_changes_between_members_as_percent_of_their_mean_size": 18.1}}}, {"quantity": "the monoclinic phase's static permittivity normal to the film, with its long axis (when stress-free) along the film's normal and its twofold axis in the film's plane", "methods_and_checks": ["DFT, for one domain at 0 K, from structures that the learned potential PET-MAD proposed. Each functional has its own relaxations. Against measurements, the static permittivity of stress-free cells in r²SCAN+rVV10 had errors of −31 to +145% (8 values) in HfO2 and its alloys and −11 to +27% (6 values) in ZrO2 and its alloys."], "members": [{"member": "-3%", "r²SCAN+rVV10": 15.7, "r²SCAN": 16.0, "PBEsol": 16.2, "LDA": 15.4}, {"member": "-2%", "r²SCAN+rVV10": 15.8, "r²SCAN": 16.1, "PBEsol": 16.3, "LDA": 15.5}, {"member": "-1%", "r²SCAN+rVV10": 16.0, "r²SCAN": 16.3, "PBEsol": 16.5, "LDA": 15.6}, {"member": "0%", "r²SCAN+rVV10": 16.3, "r²SCAN": 16.7, "PBEsol": 16.9, "LDA": 15.9}, {"member": "1%", "r²SCAN+rVV10": 16.6, "r²SCAN": 17.2, "PBEsol": 17.3, "LDA": 16.3}], "agreement": {"margin": 0.2, "all methods": {"on_each_member's_sign": {"agree": 5, "disagree": 0}, "on_each_pair's_order": {"agree": 7, "disagree": 0, "too_close_to_tell": 3}}, "r²SCAN against r²SCAN+rVV10": {"on_each_member's_sign": {"agree": 5, "disagree": 0}, "on_each_pair's_order": {"agree": 8, "disagree": 0, "too_close_to_tell": 2}, "mean_difference": 0.38, "mean_absolute_difference_as_percent_of_the_mean_size": 2.4, "mean_absolute_difference_in_changes_between_members_as_percent_of_their_mean_size": 30.4}, "PBEsol against r²SCAN+rVV10": {"on_each_member's_sign": {"agree": 5, "disagree": 0}, "on_each_pair's_order": {"agree": 8, "disagree": 0, "too_close_to_tell": 2}, "mean_difference": 0.56, "mean_absolute_difference_as_percent_of_the_mean_size": 3.5, "mean_absolute_difference_in_changes_between_members_as_percent_of_their_mean_size": 21.7}, "LDA against r²SCAN+rVV10": {"on_each_member's_sign": {"agree": 5, "disagree": 0}, "on_each_pair's_order": {"agree": 7, "disagree": 0, "too_close_to_tell": 3}, "mean_difference": -0.34, "mean_absolute_difference_as_percent_of_the_mean_size": 2.1, "mean_absolute_difference_in_changes_between_members_as_percent_of_their_mean_size": 13.0}}}, {"quantity": "the tetragonal phase's static permittivity normal to the film, with its fourfold axis in the film's plane", "methods_and_checks": ["DFT, for one domain at 0 K, from structures that the learned potential PET-MAD proposed. Each functional has its own relaxations. Against measurements, the static permittivity of stress-free cells in r²SCAN+rVV10 had errors of −31 to +145% (8 values) in HfO2 and its alloys and −11 to +27% (6 values) in ZrO2 and its alloys."], "members": [{"member": "-2%", "note": "In r²SCAN the tetragonal cell has distorted with the cell's own period, and only 33% of the Hf and Zr that could have eight bonds keep them. That can halve its permittivity. The other methods are in a less distorted form.", "r²SCAN+rVV10": 64.7, "r²SCAN": 32.2, "PBEsol": 66.4, "LDA": 50.8}, {"member": "-1%", "note": "In r²SCAN and PBEsol the tetragonal cell has distorted with the cell's own period, and only 33 to 37% of the Hf and Zr that could have eight bonds keep them. That can halve its permittivity. The other methods are in a less distorted form.", "r²SCAN+rVV10": 67.9, "r²SCAN": 39.1, "PBEsol": 36.3, "LDA": 68.4}, {"member": "0%", "note": "In r²SCAN+rVV10, r²SCAN and PBEsol the tetragonal cell has distorted with the cell's own period, and only 57 to 77% of the Hf and Zr that could have eight bonds keep them. That can halve its permittivity.", "r²SCAN+rVV10": 79.0, "r²SCAN": 57.9, "PBEsol": 80.9, "LDA": 66.4}, {"member": "1%", "note": "In every method the tetragonal cell has distorted with the cell's own period, and only 43 to 53% of the Hf and Zr that could have eight bonds keep them. That can halve its permittivity.", "r²SCAN+rVV10": 43.9, "LDA": 42.2}], "agreement": {"margin": 0.6, "all methods": {"on_each_member's_sign": {"agree": 4, "disagree": 0}, "on_each_pair's_order": {"agree": 4, "disagree": 2}}, "LDA against r²SCAN+rVV10": {"on_each_member's_sign": {"agree": 4, "disagree": 0}, "on_each_pair's_order": {"agree": 5, "disagree": 1}, "mean_difference": -6.92, "mean_absolute_difference_as_percent_of_the_mean_size": 11.2, "mean_absolute_difference_in_changes_between_members_as_percent_of_their_mean_size": 49.9}, "r²SCAN against r²SCAN+rVV10": {"on_each_member's_sign": {"agree": 3, "disagree": 0}, "on_each_pair's_order": {"agree": 3, "disagree": 0}, "mean_difference": -27.5, "mean_absolute_difference_as_percent_of_the_mean_size": 38.9, "mean_absolute_difference_in_changes_between_members_as_percent_of_their_mean_size": 79.7}, "PBEsol against r²SCAN+rVV10": {"on_each_member's_sign": {"agree": 3, "disagree": 0}, "on_each_pair's_order": {"agree": 2, "disagree": 1}, "mean_difference": -9.33, "mean_absolute_difference_as_percent_of_the_mean_size": 16.6, "mean_absolute_difference_in_changes_between_members_as_percent_of_their_mean_size": 234.3}}}, {"quantity": "the monoclinic phase's static permittivity normal to the film, with its long axis (when stress-free) in the film's plane and its twofold axis in the film's plane", "methods_and_checks": ["DFT, for one domain at 0 K, from structures that the learned potential PET-MAD proposed. Each functional has its own relaxations. Against measurements, the static permittivity of stress-free cells in r²SCAN+rVV10 had errors of −31 to +145% (8 values) in HfO2 and its alloys and −11 to +27% (6 values) in ZrO2 and its alloys."], "members": [{"member": "2%", "r²SCAN+rVV10": 22.9, "r²SCAN": 23.6, "PBEsol": 23.9, "LDA": 22.5}, {"member": "3%", "r²SCAN+rVV10": 22.8, "r²SCAN": 23.5, "PBEsol": 23.7, "LDA": 22.4}], "agreement": {"margin": 0.2, "all methods": {"on_each_member's_sign": {"agree": 2, "disagree": 0}, "on_each_pair's_order": {"agree": 0, "disagree": 0, "too_close_to_tell": 1}}, "r²SCAN against r²SCAN+rVV10": {"on_each_member's_sign": {"agree": 2, "disagree": 0}, "on_each_pair's_order": {"agree": 0, "disagree": 0, "too_close_to_tell": 1}, "mean_difference": 0.7, "mean_absolute_difference_as_percent_of_the_mean_size": 3.1, "mean_absolute_difference_in_changes_between_members_as_percent_of_their_mean_size": null}, "PBEsol against r²SCAN+rVV10": {"on_each_member's_sign": {"agree": 2, "disagree": 0}, "on_each_pair's_order": {"agree": 0, "disagree": 0, "too_close_to_tell": 1}, "mean_difference": 0.95, "mean_absolute_difference_as_percent_of_the_mean_size": 4.2, "mean_absolute_difference_in_changes_between_members_as_percent_of_their_mean_size": null}, "LDA against r²SCAN+rVV10": {"on_each_member's_sign": {"agree": 2, "disagree": 0}, "on_each_pair's_order": {"agree": 0, "disagree": 0, "too_close_to_tell": 1}, "mean_difference": -0.4, "mean_absolute_difference_as_percent_of_the_mean_size": 1.8, "mean_absolute_difference_in_changes_between_members_as_percent_of_their_mean_size": null}}}]}